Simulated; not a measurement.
{"formula": "CdAlBiTe", "space_group": "R3m", "property": "Seebeck coefficient against doping and temperature", "of": {"carriers": "electrons"}, "method": {"name": "Boltzmann equation at a constant relaxation time, on HSE06's bands with spin–orbit coupling, as our own script fitted them to its levels and r²SCAN's", "program": "The DFT code and BoltzTraP2 26.3.1", "known_error": "In our tests on five undoped semimetals at 300 K, it had the wrong sign in two, and missed the measured coefficients by 8 to 79 μV/K, while it gave another, Fe₂VAl, a false gap of about 1 eV. In later tests with the DFT code on ScAs and WSi₂, whose bands overlap by over 1 eV, it had the right signs, and missed their small coefficients by up to 7 μV/K. In our tests on 16 doped crystals with gaps under 1 eV in r²SCAN, it missed 66 measured coefficients by 20 μV/K in the median, and nine in ten by under 70."}, "notes": ["BoltzTraP2 interpolated the bands from 104 k-points that symmetry leaves distinct, and misses further points near the edges by about 9 meV.", "The undoped values hang on the gap, and the coefficient above all on the assumption that electrons and holes have the same relaxation time. At 300 K they hold only for a perfect crystal, since a real one's defects can outnumber so few carriers.", "Each mass is that of one parabolic band with as many electrons and the same conductivity or Seebeck coefficient. Those are of the electrons alone, and count the undoped crystal's own among them.", "The values without an axis are for grains of all orientations side by side.", "While one sign of carrier conducts, the coefficient depends on how the relaxation time changes with energy, and not on its length. The second set of values has scattering in proportion to the density of states, which in doped crystals missed measurements by more, nearly always falling short, and sometimes had the wrong sign.", "Doping only moves the Fermi level in the static crystal's bands, which is crude at 10²¹ per cm³. Phonon drag and polarons are left out, and whether the crystal can be so doped or so heated isn't calculated.", "The remaining notes are on the crystal's structure and ground state.", "Without spin–orbit coupling, the gap in r²SCAN+rVV10 of a compound of Pb, Bi or Po can be far wider than the real one, as it is in PbTe and Bi₂Te₃.", "With spin–orbit coupling a gap in r²SCAN+rVV10 is usually too narrow, so it needn't be nearer the real one than the gap without."], "caution": "Some of these results are doubtful; see the notes after them.", "values": {"net_doping_per_cm3": [1e+18, 1e+19, 1e+20, 1e+21], "seebeck_coefficient_microvolt_per_K": {"300 K": [-71, -34, null, null], "600 K": [-115, -69, null, null], "900 K": [-95, -103, null, null]}, "seebeck_coefficient_with_scattering_by_density_of_states_microvolt_per_K": {"300 K": [-14, 1, null, null], "600 K": [-49, 2, null, null], "900 K": [-54, -3, null, null]}, "seebeck_coefficient_by_axis_microvolt_per_K": {"a": {"300 K": [-69, -35, null, null], "600 K": [-111, -70, null, null], "900 K": [-87, -105, null, null]}, "c": {"300 K": [-80, -34, null, null], "600 K": [-139, -65, null, null], "900 K": [-135, -95, null, null]}}, "conductivity_over_relaxation_time_1e18_per_ohm_m_s": {"300 K": [0.83, 3.8, null, null], "600 K": [0.8, 3.6, null, null], "900 K": [1.2, 3.4, null, null]}, "conductivity_over_relaxation_time_by_axis_1e18_per_ohm_m_s": {"a": {"300 K": [1.0, 4.6, null, null], "600 K": [1.0, 4.4, null, null], "900 K": [1.5, 4.2, null, null]}, "c": {"300 K": [0.4, 2.1, null, null], "600 K": [0.39, 2.0, null, null], "900 K": [0.59, 1.8, null, null]}}, "undoped_seebeck_coefficient_microvolt_per_K": {"300 K": -87, "600 K": -70, "900 K": -68}, "undoped_seebeck_coefficient_with_scattering_by_density_of_states_microvolt_per_K": {"300 K": -174, "600 K": -94, "900 K": -67}, "undoped_seebeck_coefficient_by_axis_microvolt_per_K": {"a": {"300 K": -72, "600 K": -57, "900 K": -57}, "c": {"300 K": -195, "600 K": -148, "900 K": -128}}, "undoped_conductivity_over_relaxation_time_1e18_per_ohm_m_s": {"300 K": 0.092, "600 K": 0.48, "900 K": 1.1}, "undoped_conductivity_over_relaxation_time_by_axis_1e18_per_ohm_m_s": {"a": {"300 K": 0.12, "600 K": 0.61, "900 K": 1.4}, "c": {"300 K": 0.035, "600 K": 0.2, "900 K": 0.49}}, "undoped_carriers_of_each_sign_per_cm3": {"300 K": 5.7e+16, "600 K": 5e+17, "900 K": 1.7e+18}, "fermi_level_above_the_conduction_band_bottom_eV": {"300 K": [0.13, 0.37, null, null], "600 K": [0.11, 0.35, null, null], "900 K": [0.13, 0.33, null, null]}, "conductivity_mass_in_electron_masses": {"300 K": [0.034, 0.075, null, null], "600 K": [0.042, 0.078, null, null], "900 K": [0.057, 0.083, null, null]}, "seebeck_mass_in_electron_masses": {"300 K": [0.024, 0.053, null, null], "600 K": [0.03, 0.055, null, null], "900 K": [0.039, 0.06, null, null]}, "highest_power_factor_over_relaxation_time_1e10_W_per_m_K2_s": {"300 K": 0.52, "600 K": 2.0, "900 K": 4.9}, "doping_at_that_power_factor_per_cm3": {"300 K": 6e+17, "600 K": 2e+19, "900 K": 3e+19}, "seebeck_coefficient_at_that_power_factor_microvolt_per_K": {"300 K": -96, "600 K": -55, "900 K": -84}, "with_a_coefficient_of_at_least_100_microvolt_per_K": {"highest_power_factor_over_relaxation_time_1e10_W_per_m_K2_s": {"300 K": 0.52, "600 K": 1.4, "900 K": 3.8}, "doping_at_that_power_factor_per_cm3": {"300 K": 5e+17, "600 K": 3e+18, "900 K": 1e+19}, "seebeck_coefficient_at_that_power_factor_microvolt_per_K": {"300 K": -101, "600 K": -101, "900 K": -101}}, "gap_of_these_bands_eV": 0.08}, "structure": {"cell": {"a": 4.523, "c": 22.387}, "sites": [["Cd", "3a", 0, 0, 0], ["Al", "3a", 0, 0, 0.4989], ["Bi", "3a", 0, 0, 0.1271], ["Te", "3a", 0, 0, 0.6175]], "relaxed_in": "r²SCAN+rVV10", "starting_structure": "a calculated one, made by putting other elements into a structure from the Materials Project or the Crystallography Open Database and relaxing it with the learned potential PET-OMat"}, "ground_state": {"method": "r²SCAN+rVV10", "program": "dft", "energy_above_hull_meV_per_atom": 12, "magnetic_order": "none"}, "notes_on_the_results": {"notes": ["The bands are r²SCAN's, corrected by a fit to HSE06's own levels at 69 k-points. Near the edges the fit misses a point that is left out of it by about 16 meV, on average.", "The bands have a gap of 0.08 eV, against next to no gap or overlap in r²SCAN with spin–orbit coupling. A narrow gap or an overlap can change much with the method, and these results with it.", "Within 0.3 eV of their bottom, the conduction bands have minima at Γ (one valley).", "The undoped crystal's own electrons and holes change the coefficient by 10 μV/K or more up to 10¹⁸ per cm³ at 600 K and up to 10¹⁸ at 900 K, and the second set's often at heavier doping and lower temperature too. Those values hang on the gap, and on giving electrons and holes the same relaxation time.", "A null Seebeck coefficient at one doping is where the Fermi level would lie over 0.5 eV beyond the gap, which wasn't calculated.", "The highest power factor is sought among the dopings of 10¹⁷ to 10²¹ per cm³ that give the coefficient the carriers' own sign, and leave the Fermi level within 0.5 eV of the gap. At 600 and 900 K it is still rising at one of those limits. At 300, 600 and 900 K its coefficient is under 100 μV/K in size, so the carriers' own conduction of heat would leave a poor thermoelectric."]}, "run_times": {"this_property": ["r²SCAN single point, 2 runs (4 atoms): 6 s (64 k-points) and 9 s (256 k-points) on 4 vCPUs (AMD EPYC).", "r²SCAN single point with band energies, 2 runs (4 atoms, 196 k-points): 6 s (bands at 3 k-points) and 11 s (bands at 98 k-points) on 4 vCPUs (AMD EPYC).", "r²SCAN+SOC single point with band energies, 4 runs (4 atoms, 196 k-points): from 19 s (bands at 23 k-points) to 28 s (bands at 35 k-points) on 4 vCPUs (AMD EPYC), summing to 89 s.", "r²SCAN+SOC single point with band energies (4 atoms, 196 k-points, bands at 67 k-points): 14 s on 16 vCPUs (AMD EPYC).", "Gaussian-process model of a hybrid's correction to the bands, 4 runs: 1 s each on 4 vCPUs (AMD EPYC), summing to 4 s.", "HSE06+SOC single point with band energies, 3 runs (4 atoms, 64 k-points, light settings): from 3.8 min (bands at 18 k-points) to 4.5 min (bands at 23 k-points) on 16 vCPUs (AMD EPYC), summing to 12 min.", "BoltzTraP2, band interpolation and Boltzmann transport (4 atoms, 8 bands, 104 irreducible k-points): 10 s on 4 vCPUs (AMD EPYC).", "BoltzTraP2, band interpolation and search for valleys (4 atoms, 8 bands, 104 irreducible k-points): 11 s on 4 vCPUs (AMD EPYC).", "Together these used 3.4 vCPU-hours."]}}